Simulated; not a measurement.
{"material": "amorphous Ti₀.₆Si₀.₄O₂ on Si", "family": "amorphous insulators on silicon, germanium and other cubic channels", "design": {"channel": "Si", "host": "Ti", "guest": "Si", "share": 0.4, "nitrogen": 0}, "what": "one periodic stack of amorphous Ti₀.₆Si₀.₄O₂ and Si(001), with two interfaces", "formula": "Ti24O96Si104", "method": "A stack is periodic, with two abrupt interfaces on Si(001), and has no native oxide, interlayer, hydrogen or fixed charge. The insulator has just enough extra anions to take the electrons of the faces' cut bonds. The insulator was melted and quenched between the faces by the learned potential PET-MAD, with every mass set to 25 u, under restraints that keep the channel whole, its back bonds free of anions, the anions apart and the film unpolarised. Then r²SCAN relaxed it for up to about eight steps at one k-point, with the channel's inner planes held, and lined up the two sides by the potentials at their atoms. The insulator's edges are medians over 6 cells of the glass alone, which PET-MAD quenched and r²SCAN relaxed. They are from PBE0 with 1/ε∞ of exact exchange, in one snapshot of PET-MAD's zero-point and 300 K vibrations. The channel's edges are HSE06's at r²SCAN's lattice, with the valence edge raised as spin–orbit coupling raises r²SCAN's. The code is our DFT code, but for the channel's lattice and spin–orbit shift and the glass's ε∞, which are VASP's.", "check_against_measurements": {"summary": "This method failed its check, against internal photoemission from one group on 12 channels and photoemission from seven groups on silicon. Between channels, a change in the insulator's conduction edge over the channel's valence edge was 0.68 eV off (root mean square), where 0.5 was allowed and predicting no change gives 0.70. A change of insulator was 0.69 eV off for electrons, against 0.64, and 0.87 for holes, against 0.92. Without silica, both were about twice as far off as predicting no change. Against internal photoemission, the conduction edges of insulators other than silica lay 0.5 eV too low on silicon, on average, and 0.5 eV too high on germanium. Barriers for holes were 0.7 eV too high on average, and Al₂O₃'s and HfO₂'s on silicon 0.9 to 2.3 eV too high. Nine of the alloy channels weren't compared, SiGe among them. The channel's gap, which the barrier for electrons subtracts, is unchecked, as are the density, the permittivity and the bonds.", "properties": {}}, "caveats": ["The potential feels no long-range field, and it sets where the ions near the interface end up, and so the interface's dipole. Melting eight pairs again in r²SCAN moved their mean barriers by up to 0.7 eV, and the standard errors leave that out.", "A stack has a gap if r²SCAN gives it over 0.3 eV at its one k-point. The others are averaged in, and the mean is unsound if they are the majority.", "By our own rule, a cell is partly crystallised if its cations' strongest Bragg peak is over half a perfect crystal's. Glassy ones have 0.15 to 0.4 of it, and some lie between.", "The hybrid's gaps of these glasses can miss those of real films by about 2 eV either way. Silica's is 9.9 eV against a measured 8.9 (Afanas'ev and Stesmans, 2000)."], "against_photoemission": "This very pair wasn't compared. In the check's TiO₂ on Si, the barrier for holes is 1.13 eV above one group's measured value. This design may miss by another amount.", "this_stack": {"electron_barrier_ev": 1.118, "hole_barrier_ev": 3.883, "r2scan_gap_at_one_k_point_ev": 0.813}, "mean_of_all_stacks": {"electron_barrier_ev": 0.97, "hole_barrier_ev": 4.032, "percent_with_a_gap": 70.0}, "partly_crystallised": false, "strongest_bragg_peak_of_the_cations": 0.222, "mean_atom_of_the_channel_faces": {"bonds_to_insulator_anions": 1.938, "bonds_to_insulator_cations": 0.0, "bonds_along_the_face": 0.0, "share_with_under_four_bonds": 0.062}, "largest_force_left_ev_angstrom": 0.208, "quench_ps": 13.8, "structure_from_learned_potential": {"lattice_angstrom": [[10.88, 0.0, 0.0], [0.0, 10.88, 0.0], [0.0, 0.0, 31.864]], "sites_fractional": [["Si", 0.0046, 0.0036, 0.4349], ["Si", 0.2102, 0.2137, 0.4302], ["Si", 0.0233, 0.527, 0.4282], ["Si", 0.2233, 0.7392, 0.4174], ["Si", 0.5134, 0.0131, 0.4299], ["Si", 0.7175, 0.2251, 0.4257], ["Si", 0.5096, 0.5145, 0.4228], ["Si", 0.7128, 0.7196, 0.4264], ["Si", 0.117, 0.3681, 0.3876], ["Si", 0.365, 0.1184, 0.3878], ["Si", 0.1061, 0.8798, 0.3821], ["Si", 0.3712, 0.6248, 0.3811], ["Si", 0.6186, 0.3702, 0.3826], ["Si", 0.8707, 0.118, 0.3885], ["Si", 0.6171, 0.8715, 0.3853], ["Si", 0.8686, 0.6212, 0.3865], ["Si", 0.9932, 0.2461, 0.3435], ["Si", 0.2458, 0.9971, 0.342], ["Si", 0.9899, 0.7462, 0.3413], ["Si", 0.2449, 0.492, 0.3423], ["Si", 0.4905, 0.2441, 0.3423], ["Si", 0.7485, 0.9961, 0.3432], ["Si", 0.4974, 0.7501, 0.3404], ["Si", 0.749, 0.4956, 0.3419], ["Si", 0.125, 0.125, 0.2988], ["Si", 0.375, 0.375, 0.2988], ["Si", 0.125, 0.625, 0.2988], ["Si", 0.375, 0.875, 0.2988], ["Si", 0.625, 0.125, 0.2988], ["Si", 0.875, 0.375, 0.2988], ["Si", 0.625, 0.625, 0.2988], ["Si", 0.875, 0.875, 0.2988], ["Si", 0.0, 0.0, 0.2561], ["Si", 0.25, 0.25, 0.2561], ["Si", 0.0, 0.5, 0.2561], ["Si", 0.25, 0.75, 0.2561], ["Si", 0.5, 0.0, 0.2561], ["Si", 0.75, 0.25, 0.2561], ["Si", 0.5, 0.5, 0.2561], ["Si", 0.75, 0.75, 0.2561], ["Si", 0.125, 0.375, 0.2134], ["Si", 0.375, 0.125, 0.2134], ["Si", 0.125, 0.875, 0.2134], ["Si", 0.375, 0.625, 0.2134], ["Si", 0.625, 0.375, 0.2134], ["Si", 0.875, 0.125, 0.2134], ["Si", 0.625, 0.875, 0.2134], ["Si", 0.875, 0.625, 0.2134], ["Si", 0.0, 0.25, 0.1707], ["Si", 0.25, 0.0, 0.1707], ["Si", 0.0, 0.75, 0.1707], ["Si", 0.25, 0.5, 0.1707], ["Si", 0.5, 0.25, 0.1707], ["Si", 0.75, 0.0, 0.1707], ["Si", 0.5, 0.75, 0.1707], ["Si", 0.75, 0.5, 0.1707], ["Si", 0.125, 0.125, 0.128], ["Si", 0.375, 0.375, 0.128], ["Si", 0.125, 0.625, 0.128], ["Si", 0.375, 0.875, 0.128], ["Si", 0.625, 0.125, 0.128], ["Si", 0.875, 0.375, 0.128], ["Si", 0.625, 0.625, 0.128], ["Si", 0.875, 0.875, 0.128], ["Si", 0.9993, 0.0026, 0.0842], ["Si", 0.2512, 0.2498, 0.086], ["Si", 0.0052, 0.4971, 0.0849], ["Si", 0.251, 0.7488, 0.0859], ["Si", 0.5016, 0.0007, 0.0833], ["Si", 0.7563, 0.2474, 0.0841], ["Si", 0.5069, 0.4958, 0.0893], ["Si", 0.7421, 0.7603, 0.0853], ["Si", 0.1314, 0.3721, 0.0413], ["Si", 0.3817, 0.1342, 0.0426], ["Si", 0.1445, 0.8878, 0.0427], ["Si", 0.3867, 0.622, 0.0494], ["Si", 0.6342, 0.3828, 0.0455], ["Si", 0.8865, 0.1335, 0.038], ["Si", 0.6219, 0.8817, 0.036], ["Si", 0.8796, 0.6344, 0.048], ["Si", 0.0435, 0.2324, 0.9923], ["Si", 0.254, 0.0246, 0.9963], ["Si", 0.9761, 0.795, 0.0145], ["Si", 0.2859, 0.4813, 0.0072], ["Si", 0.4946, 0.2802, 0.0025], ["Si", 0.7778, 0.9909, 0.9967], ["Si", 0.5133, 0.7191, 0.0002], ["Si", 0.7386, 0.5336, 0.0063], ["Ti", 0.5745, 0.5395, 0.7992], ["Ti", 0.3845, 0.348, 0.5031], ["O", 0.4152, 0.2917, 0.8932], ["O", 0.541, 0.2729, 0.5101], ["O", 0.7446, 0.8659, 0.5551], ["O", 0.3267, 0.9545, 0.9627], ["Ti", 0.9157, 0.7247, 0.7311], ["Ti", 0.4123, 0.7525, 0.7325], ["O", 0.5963, 0.4359, 0.9155], ["Si", 0.7392, 0.729, 0.8619], ["Si", 0.3188, 0.6419, 0.9364], ["O", 0.7954, 0.2842, 0.922], ["Ti", 0.3483, 0.869, 0.5025], ["Si", 0.6562, 0.5384, 0.6553], ["O", 0.1602, 0.6236, 0.5272], ["O", 0.7889, 0.264, 0.723], ["O", 0.5213, 0.9619, 0.7892], ["O", 0.5383, 0.7658, 0.5947], ["O", 0.3229, 0.3348, 0.6682], ["Ti", 0.9809, 0.3153, 0.8906], ["O", 0.0063, 0.6065, 0.8237], ["O", 0.6697, 0.5104, 0.7057], ["Ti", 0.1546, 0.9152, 0.7736], ["Ti", 0.2887, 0.9804, 0.6658], ["Si", 0.1686, 0.5908, 0.7124], ["O", 0.3062, 0.6528, 0.7039], ["O", 0.9858, 0.8205, 0.7759], ["O", 0.6117, 0.6144, 0.4391], ["Si", 0.4667, 0.4326, 0.8911], ["O", 0.4697, 0.9621, 0.4758], ["Ti", 0.4581, 0.248, 0.6553], ["Ti", 0.869, 0.4851, 0.806], ["O", 0.4912, 0.2208, 0.8221], ["O", 0.1902, 0.0519, 0.8039], ["O", 0.6184, 0.1179, 0.4388], ["O", 0.3088, 0.6334, 0.5965], ["O", 0.6222, 0.156, 0.8882], ["O", 0.9996, 0.1357, 0.7655], ["O", 0.0626, 0.6954, 0.7052], ["Si", 0.991, 0.7554, 0.8238], ["O", 0.9864, 0.3771, 0.7963], ["Ti", 0.853, 0.8277, 0.5122], ["O", 0.8713, 0.5926, 0.7573], ["O", 0.2298, 0.3108, 0.7994], ["O", 0.1025, 0.4015, 0.8682], ["O", 0.2652, 0.273, 0.4729], ["Ti", 0.5269, 0.1555, 0.5611], ["Si", 0.6901, 0.1847, 0.9323], ["O", 0.0052, 0.1798, 0.857], ["O", 0.7441, 0.0558, 0.9522], ["O", 0.7289, 0.6666, 0.6478], ["O", 0.4966, 0.4026, 0.762], ["Si", 0.683, 0.79, 0.6728], ["O", 0.3729, 0.5267, 0.9109], ["O", 0.859, 0.4386, 0.8666], ["O", 0.891, 0.0556, 0.6894], ["Si", 0.2974, 0.6102, 0.5465], ["O", 0.5409, 0.7602, 0.6885], ["O", 0.7599, 0.2865, 0.4706], ["O", 0.575, 0.2705, 0.694], ["O", 0.014, 0.4538, 0.5546], ["O", 0.6501, 0.8468, 0.8652], ["O", 0.1401, 0.4869, 0.6779], ["O", 0.2041, 0.0515, 0.6192], ["O", 0.1034, 0.2443, 0.6872], ["Ti", 0.737, 0.1329, 0.69], ["O", 0.7243, 0.1669, 0.6359], ["O", 0.5126, 0.5514, 0.6423], ["O", 0.5807, 0.2234, 0.9656], ["O", 0.2358, 0.7234, 0.9056], ["Si", 0.4843, 0.1763, 0.8707], ["O", 0.8176, 0.4871, 0.9666], ["O", 0.1638, 0.5306, 0.7584], ["O", 0.2574, 0.5792, 0.833], ["Si", 0.1761, 0.3517, 0.6619], ["O", 0.8733, 0.7892, 0.8511], ["O", 0.5436, 0.9952, 0.5754], ["O", 0.6314, 0.6288, 0.9914], ["O", 0.1108, 0.1081, 0.4454], ["O", 0.4951, 0.6635, 0.7705], ["Si", 0.4937, 0.0235, 0.7435], ["O", 0.4324, 0.718, 0.9573], ["Ti", 0.662, 0.3676, 0.7326], ["Ti", 0.1424, 0.4735, 0.8131], ["Si", 0.0415, 0.324, 0.5777], ["Si", 0.6927, 0.2905, 0.5157], ["O", 0.5328, 0.2676, 0.6024], ["Ti", 0.7517, 0.2978, 0.599], ["Ti", 0.3966, 0.2804, 0.7817], ["O", 0.2716, 0.8042, 0.7741], ["O", 0.2676, 0.8226, 0.4568], ["Ti", 0.511, 0.9164, 0.8441], ["O", 0.4127, 0.151, 0.7471], ["O", 0.1307, 0.6308, 0.4326], ["O", 0.026, 0.2907, 0.9464], ["O", 0.1157, 0.8281, 0.8368], ["O", 0.494, 0.4793, 0.8433], ["O", 0.414, 0.0909, 0.6578], ["O", 0.7252, 0.4287, 0.6319], ["Ti", 0.0913, 0.1916, 0.8085], ["O", 0.7332, 0.3965, 0.5467], ["O", 0.4428, 0.4461, 0.4615], ["Ti", 0.7564, 0.4738, 0.9133], ["O", 0.1479, 0.3457, 0.6124], ["O", 0.6867, 0.9001, 0.6378], ["O", 0.7561, 0.7764, 0.4712], ["O", 0.9484, 0.9374, 0.4771], ["O", 0.7462, 0.642, 0.9027], ["O", 0.2433, 0.9612, 0.5333], ["Ti", 0.2593, 0.7348, 0.8492], ["Ti", 0.03, 0.1106, 0.7103], ["O", 0.7033, 0.6337, 0.8236], ["O", 0.3882, 0.3818, 0.9882], ["O", 0.7843, 0.8083, 0.7094], ["O", 0.2316, 0.576, 0.9716], ["O", 0.3306, 0.8395, 0.6453], ["O", 0.9891, 0.5029, 0.4771], ["O", 0.1381, 0.1175, 0.9863], ["O", 0.7125, 0.4252, 0.7879], ["O", 0.8818, 0.8794, 0.9875], ["O", 0.1512, 0.9823, 0.7149], ["O", 0.4144, 0.7868, 0.8479], ["O", 0.9346, 0.6888, 0.5272], ["O", 0.7027, 0.1708, 0.5475], ["O", 0.3797, 0.7165, 0.5237], ["Si", 0.6335, 0.8827, 0.5898], ["O", 0.3403, 0.4687, 0.5379], ["Ti", 0.4281, 0.6969, 0.63], ["O", 0.4267, 0.0401, 0.8709], ["Ti", 0.2164, 0.1006, 0.5649], ["O", 0.3975, 0.9289, 0.7204], ["O", 0.3577, 0.1861, 0.5496], ["Si", 0.0231, 0.567, 0.5223], ["O", 0.622, 0.0378, 0.719], ["O", 0.9157, 0.2806, 0.5991], ["O", 0.0951, 0.2095, 0.5498]]}, "structure_after_r2scan": {"lattice_angstrom": [[10.88, 0.0, 0.0], [0.0, 10.88, 0.0], [0.0, 0.0, 31.864]], "sites_fractional": [["Si", 0.0082, 0.0045, 0.4332], ["Si", 0.2138, 0.2137, 0.429], ["Si", 0.0249, 0.5262, 0.4268], ["Si", 0.2231, 0.7392, 0.417], ["Si", 0.5157, 0.0119, 0.428], ["Si", 0.7192, 0.2225, 0.4247], ["Si", 0.5126, 0.5147, 0.4217], ["Si", 0.7154, 0.7179, 0.4238], ["Si", 0.1193, 0.3679, 0.3872], ["Si", 0.3666, 0.1175, 0.3871], ["Si", 0.1079, 0.8791, 0.3812], ["Si", 0.3723, 0.6256, 0.3816], ["Si", 0.6201, 0.3689, 0.3824], ["Si", 0.8723, 0.1175, 0.388], ["Si", 0.6191, 0.8711, 0.3841], ["Si", 0.8707, 0.6193, 0.3852], ["Si", 0.9944, 0.2461, 0.343], ["Si", 0.2464, 0.9973, 0.3413], ["Si", 0.9909, 0.7459, 0.3405], ["Si", 0.246, 0.4933, 0.3421], ["Si", 0.4913, 0.244, 0.3418], ["Si", 0.7494, 0.9965, 0.3424], ["Si", 0.4974, 0.7496, 0.34], ["Si", 0.7486, 0.4949, 0.3412], ["Si", 0.125, 0.125, 0.2988], ["Si", 0.375, 0.375, 0.2988], ["Si", 0.125, 0.625, 0.2988], ["Si", 0.375, 0.875, 0.2988], ["Si", 0.625, 0.125, 0.2988], ["Si", 0.875, 0.375, 0.2988], ["Si", 0.625, 0.625, 0.2988], ["Si", 0.875, 0.875, 0.2988], ["Si", 0.0, 0.0, 0.2561], ["Si", 0.25, 0.25, 0.2561], ["Si", 0.0, 0.5, 0.2561], ["Si", 0.25, 0.75, 0.2561], ["Si", 0.5, 0.0, 0.2561], ["Si", 0.75, 0.25, 0.2561], ["Si", 0.5, 0.5, 0.2561], ["Si", 0.75, 0.75, 0.2561], ["Si", 0.125, 0.375, 0.2134], ["Si", 0.375, 0.125, 0.2134], ["Si", 0.125, 0.875, 0.2134], ["Si", 0.375, 0.625, 0.2134], ["Si", 0.625, 0.375, 0.2134], ["Si", 0.875, 0.125, 0.2134], ["Si", 0.625, 0.875, 0.2134], ["Si", 0.875, 0.625, 0.2134], ["Si", 0.0, 0.25, 0.1707], ["Si", 0.25, 0.0, 0.1707], ["Si", 0.0, 0.75, 0.1707], ["Si", 0.25, 0.5, 0.1707], ["Si", 0.5, 0.25, 0.1707], ["Si", 0.75, 0.0, 0.1707], ["Si", 0.5, 0.75, 0.1707], ["Si", 0.75, 0.5, 0.1707], ["Si", 0.125, 0.125, 0.128], ["Si", 0.375, 0.375, 0.128], ["Si", 0.125, 0.625, 0.128], ["Si", 0.375, 0.875, 0.128], ["Si", 0.625, 0.125, 0.128], ["Si", 0.875, 0.375, 0.128], ["Si", 0.625, 0.625, 0.128], ["Si", 0.875, 0.875, 0.128], ["Si", 0.0004, 0.002, 0.0834], ["Si", 0.2526, 0.2484, 0.085], ["Si", 0.0049, 0.4964, 0.0844], ["Si", 0.2504, 0.749, 0.0859], ["Si", 0.5009, 0.0006, 0.0834], ["Si", 0.7575, 0.2466, 0.084], ["Si", 0.5078, 0.4948, 0.0893], ["Si", 0.7439, 0.7574, 0.085], ["Si", 0.1301, 0.3708, 0.0402], ["Si", 0.3832, 0.1322, 0.0411], ["Si", 0.1459, 0.887, 0.0413], ["Si", 0.3855, 0.6204, 0.0499], ["Si", 0.636, 0.3817, 0.0453], ["Si", 0.8865, 0.1333, 0.0369], ["Si", 0.6211, 0.8782, 0.0369], ["Si", 0.8775, 0.6292, 0.0458], ["Si", 0.0436, 0.2306, 0.9909], ["Si", 0.2551, 0.0252, 0.9944], ["Si", 0.9734, 0.7957, 0.0155], ["Si", 0.2891, 0.4769, 0.0076], ["Si", 0.4981, 0.2802, 0.0023], ["Si", 0.7748, 0.9873, 0.998], ["Si", 0.5134, 0.7164, 0.0015], ["Si", 0.7354, 0.53, 0.0037], ["Ti", 0.5677, 0.5557, 0.7953], ["Ti", 0.3887, 0.3496, 0.5022], ["O", 0.4207, 0.3071, 0.8896], ["O", 0.5494, 0.2773, 0.5101], ["O", 0.7441, 0.8664, 0.5508], ["O", 0.3244, 0.9607, 0.9584], ["Ti", 0.9192, 0.7477, 0.7267], ["Ti", 0.4129, 0.7658, 0.7262], ["O", 0.6071, 0.4595, 0.9001], ["Si", 0.7242, 0.7582, 0.8592], ["Si", 0.3186, 0.6446, 0.9381], ["O", 0.799, 0.2594, 0.9168], ["Ti", 0.3495, 0.8694, 0.5009], ["Si", 0.6623, 0.5462, 0.6503], ["O", 0.1624, 0.6232, 0.5248], ["O", 0.7994, 0.2825, 0.7233], ["O", 0.5142, 0.9677, 0.7895], ["O", 0.5352, 0.7695, 0.5911], ["O", 0.3321, 0.3429, 0.666], ["Ti", 0.957, 0.2869, 0.8902], ["O", 0.9681, 0.6449, 0.8271], ["O", 0.6776, 0.5249, 0.7011], ["Ti", 0.1582, 0.9277, 0.7703], ["Ti", 0.2972, 0.9941, 0.6638], ["Si", 0.1769, 0.6015, 0.7072], ["O", 0.3138, 0.6599, 0.6959], ["O", 0.9845, 0.8474, 0.7723], ["O", 0.615, 0.6139, 0.4381], ["Si", 0.4667, 0.4491, 0.884], ["O", 0.4711, 0.9572, 0.4735], ["Ti", 0.47, 0.2573, 0.6541], ["Ti", 0.866, 0.5198, 0.8055], ["O", 0.509, 0.234, 0.8201], ["O", 0.2001, 0.0485, 0.8069], ["O", 0.619, 0.1173, 0.4388], ["O", 0.3083, 0.6399, 0.5944], ["O", 0.6122, 0.1449, 0.8885], ["O", 0.019, 0.1704, 0.7713], ["O", 0.0681, 0.7042, 0.7035], ["Si", 0.9673, 0.7914, 0.8212], ["O", 0.984, 0.428, 0.7867], ["Ti", 0.8572, 0.827, 0.5091], ["O", 0.8614, 0.6293, 0.7557], ["O", 0.2476, 0.3165, 0.7936], ["O", 0.0904, 0.3368, 0.8513], ["O", 0.2707, 0.2726, 0.4719], ["Ti", 0.5327, 0.16, 0.5596], ["Si", 0.6857, 0.1743, 0.9313], ["O", 0.9826, 0.1444, 0.8611], ["O", 0.7317, 0.0462, 0.9532], ["O", 0.7321, 0.6752, 0.6414], ["O", 0.5038, 0.418, 0.7568], ["Si", 0.6858, 0.7983, 0.6664], ["O", 0.3809, 0.5446, 0.9074], ["O", 0.8665, 0.4421, 0.8661], ["O", 0.9033, 0.0738, 0.6958], ["Si", 0.299, 0.6113, 0.5444], ["O", 0.5453, 0.7678, 0.6832], ["O", 0.7664, 0.2817, 0.4696], ["O", 0.5865, 0.2805, 0.6932], ["O", 0.018, 0.4548, 0.5534], ["O", 0.6135, 0.8538, 0.8671], ["O", 0.1462, 0.4981, 0.6727], ["O", 0.2143, 0.0637, 0.6177], ["O", 0.1108, 0.261, 0.686], ["Ti", 0.747, 0.1476, 0.6925], ["O", 0.7361, 0.1723, 0.6378], ["O", 0.5178, 0.5563, 0.6382], ["O", 0.5844, 0.235, 0.9631], ["O", 0.2237, 0.7269, 0.9112], ["Si", 0.4841, 0.1866, 0.8679], ["O", 0.8059, 0.4841, 0.9612], ["O", 0.1834, 0.54, 0.7535], ["O", 0.213, 0.5751, 0.8372], ["Si", 0.186, 0.362, 0.6586], ["O", 0.8411, 0.8397, 0.8419], ["O", 0.5418, 0.9966, 0.5697], ["O", 0.6266, 0.6236, 0.9885], ["O", 0.1141, 0.1086, 0.4444], ["O", 0.4943, 0.6792, 0.7652], ["Si", 0.501, 0.0334, 0.7436], ["O", 0.4279, 0.7237, 0.9594], ["Ti", 0.6711, 0.3864, 0.7302], ["Ti", 0.1489, 0.4585, 0.8028], ["Si", 0.049, 0.3254, 0.5758], ["Si", 0.7017, 0.2903, 0.5149], ["O", 0.5445, 0.2709, 0.6016], ["Ti", 0.7624, 0.299, 0.598], ["Ti", 0.412, 0.2936, 0.7794], ["O", 0.2672, 0.8137, 0.7629], ["O", 0.2602, 0.8249, 0.457], ["Ti", 0.4774, 0.923, 0.8431], ["O", 0.4216, 0.1616, 0.7456], ["O", 0.1312, 0.6306, 0.4325], ["O", 0.0243, 0.287, 0.9436], ["O", 0.1006, 0.84, 0.8376], ["O", 0.4673, 0.4906, 0.8346], ["O", 0.427, 0.1002, 0.6553], ["O", 0.7338, 0.4341, 0.6291], ["Ti", 0.0985, 0.1833, 0.8208], ["O", 0.7459, 0.3953, 0.5459], ["O", 0.4469, 0.4487, 0.4614], ["Ti", 0.7633, 0.509, 0.9067], ["O", 0.1591, 0.3472, 0.6093], ["O", 0.6853, 0.9082, 0.6317], ["O", 0.7616, 0.7762, 0.4682], ["O", 0.9533, 0.9378, 0.4759], ["O", 0.7644, 0.6762, 0.8998], ["O", 0.2501, 0.966, 0.5331], ["Ti", 0.2247, 0.7314, 0.8551], ["Ti", 0.0401, 0.1381, 0.7153], ["O", 0.6863, 0.6511, 0.825], ["O", 0.3915, 0.3802, 0.9873], ["O", 0.7884, 0.8242, 0.7018], ["O", 0.2347, 0.5657, 0.9704], ["O", 0.3356, 0.8514, 0.6444], ["O", 0.9907, 0.4995, 0.4757], ["O", 0.1385, 0.1176, 0.9841], ["O", 0.7115, 0.4529, 0.7854], ["O", 0.8804, 0.8788, 0.9875], ["O", 0.1585, 0.0074, 0.7155], ["O", 0.3713, 0.7973, 0.8427], ["O", 0.9368, 0.6875, 0.5254], ["O", 0.7099, 0.1722, 0.5477], ["O", 0.3822, 0.7156, 0.521], ["Si", 0.6318, 0.8843, 0.5843], ["O", 0.3425, 0.4692, 0.5377], ["Ti", 0.4286, 0.7007, 0.6278], ["O", 0.4064, 0.0602, 0.8659], ["Ti", 0.2242, 0.1068, 0.5627], ["O", 0.4098, 0.9422, 0.7171], ["O", 0.3649, 0.1943, 0.5484], ["Si", 0.0252, 0.5663, 0.5202], ["O", 0.6336, 0.0502, 0.7222], ["O", 0.9264, 0.2804, 0.5992], ["O", 0.0999, 0.2116, 0.547]]}, "definitions": "The barrier for holes is the channel's valence edge less the insulator's, and that for electrons is the insulator's conduction edge less the channel's. By our own rule, the glass's valence edge passes over one filled level for every 20 anions, which in oxides usually puts it 0.2 to 0.7 eV under the highest, and with nitrogen can put it further. Its conduction edge passes over up to as many empty levels that are spread over fewer than ten atoms.", "run_times": ["r²SCAN and HSE06 on the channel's crystal in our DFT code (8 atoms): 26 s on 16 vCPUs (Intel Xeon).", "melt, quench and vibrations of the glass with PET-MAD, 6 runs (105 atoms): 3,016 to 3,149 s each on 4 vCPUs (AMD EPYC).", "r²SCAN relaxation of the glass in our DFT code, 6 runs (105 atoms): 225 to 812 s each on 16 vCPUs (AMD EPYC, Intel Xeon).", "levels of the glass in our DFT code, once with HSE06 and twice with dielectric-dependent PBE0, 6 runs (105 atoms): 251 to 456 s each on 16 vCPUs (AMD EPYC, Intel Xeon).", "melt and quench of the insulator on the channel with PET-MAD, 10 runs (224 atoms): 830 to 1,392 s each on 16 vCPUs (AMD EPYC, Intel Xeon).", "r²SCAN relaxation of the stack in our DFT code, 10 runs (224 atoms): 126 to 405 s each on 16 vCPUs (Intel Xeon)."]}